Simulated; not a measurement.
{"formula": "Zr2Fe2Ir2GaAl", "space_group": "P-4m2", "property": "Mössbauer parameters", "of": {"nucleus": "193Ir"}, "method": {"name": "r²SCAN", "program": "dft", "known_error": "These runs use the DFT code's usual PAW data, as the ground state did."}, "notes": ["The hyperfine field rests on the calculated magnetic order, leaves out its orbital and dipolar parts, which can be as large, and isn't given as a value. It has hardly been tested at this nucleus, and may be several times off.", "Spin–orbit coupling is left out, which can move the gradients at and beside Ir. In our tests it moved some heavy elements' by next to nothing, and Bi's in Bi₂Se₃ by over half.", "The gradients are those of the magnetic state, whose order, uneven filling of the orbitals or slight distortion can give a site a gradient or an asymmetry that the structure's symmetry forbids.", "The remaining notes are on the crystal's structure and ground state.", "r²SCAN puts the magnetic metals Cr, Fe and Co too low in energy beside many of their compounds, so one that has been made can seem unstable, most of all where that element is among its competing phases.", "r²SCAN can give a metal moments that are too large, or that the real one lacks, and can choose the wrong order."], "structure": {"cell": {"a": 4.458, "c": 6.21}, "sites": [["Zr", "1a", 0, 0, 0], ["Zr", "1c", 0.5, 0.5, 0.5], ["Fe", "2g", 0, 0.5, 0.2518], ["Ir", "2g", 0, 0.5, 0.7421], ["Ga", "1b", 0.5, 0.5, 0], ["Al", "1d", 0, 0, 0.5]], "relaxed_in": "r²SCAN", "starting_structure": "a calculated one from the Open Quantum Materials Database"}, "values": {"sites": {"Ir": {"isomer_shift_mm_per_s": 0.85, "quadrupole_splitting_mm_per_s": -0.3, "Vzz_1e21_V_per_m2": -1.94, "asymmetry": 0.31, "Vzz_axis": "at right angles to c", "contact_hyperfine_field_T": null}}}, "ground_state": {"method": "r²SCAN", "program": "dft", "energy_above_hull_meV_per_atom": 146, "magnetic_order": "antiferromagnetic"}, "notes_on_the_results": {"notes": ["The parameters are for atoms at rest. Velocities are for the γ ray of 73 keV. The splitting has the sign of eQVzz, for the ground level's tabulated quadrupole moment Q of +751 mb (Stone, IAEA, INDC(NDS)-0833, 2021).", "At Ir the calculation gives a contact hyperfine field of size 19.5 T.", "By Löwdin's projections in the DFT code, Ir's d orbitals hold 8.04 electrons, and dxy + dx²−y² − (dxz + dyz)/2 − dz² is −0.02, with z along the axis of Vzz. These counts move charge from anions to cations, so they compare only between sites with like neighbours, and to about 0.03 electron. A positive imbalance makes Vzz more positive, but uneven p orbitals, which aren't counted, often outweigh it.", "The isomer shift is against Ir metal, from the density at the nucleus by a straight line that is fitted to the measured shifts of 7 sites. So few sites make the known error itself unsure, and five of them are complex ions, which we calculated in salts of our own choice."]}, "run_times": {"this_property": ["r²SCAN single point with electric field gradients (8 atoms, 3,042 k-points, spin-polarised): 3.2 min on 16 vCPUs (Intel Xeon).", "r²SCAN single point with electric field gradients on a coarser k-mesh as a check (8 atoms, 1,400 k-points, spin-polarised): 2.9 min on 4 vCPUs (Intel Xeon).", "r²SCAN single point (8 atoms, 720 k-points, spin-polarised): 1.9 min on 16 vCPUs (Intel Xeon).", "Together these used 94 vCPU-minutes."]}}